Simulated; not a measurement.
{"formula": "Ba2SrWO6", "space_group": "P2_1/c", "property": "effective masses", "method": {"name": "r²SCAN without spin–orbit coupling or phonons, as the bare bands' conductivity masses, averaged over each edge's carriers at 300 K", "program": "The DFT code and BoltzTraP2 26.3.1", "known_error": "We have no test on bands as narrow as its holes', whose masses depend strongly on the functional, and whose real carriers often hop as small polarons, while in our tests the electrons' masses of 12 semiconductors were 8% off HSE06's."}, "notes": ["A carrier's mass is the harmonic mean over directions.", "The distance to the next band is the least at one k-point, among the states within 0.1 eV of the edge.", "Coordinates of k are in the reciprocal axes of the conventional cell.", "The remaining notes are on the crystal's structure and ground state.", "In a wide-gap oxide of Ti, V, Nb, Ta, Mo or W, the gap in r²SCAN is typically 0 to 15% below the measured edge of absorption, by our tests."], "values": {"electron_mass_mₑ": 0.9, "electron_masses_by_direction_mₑ": {"along b": 0.71, "at 11° from a": 0.8, "at 11° from the normal to the ab plane": 1.5}, "electron_density_of_states_mass_mₑ": 1.1, "effective_density_of_conduction_states_at_300_K_per_cm3": 3e+19, "conduction_bottom_at": "Γ", "distance_to_the_next_conduction_band_eV": 0.0, "hole_mass_mₑ": 5.4, "hole_masses_by_direction_mₑ": {"at 14° from c": 3.1, "at 14° from the normal to the bc plane": 8.2, "along b": 9.3}, "hole_density_of_states_mass_mₑ": 7.0, "effective_density_of_valence_states_at_300_K_per_cm3": 4.7e+20, "valence_top_at": "zone-boundary point k = (0.5, 0, 0)", "distance_to_the_next_valence_band_eV": 0.0}, "structure": {"cell": {"a": 6.112, "b": 6.056, "c": 10.466, "beta": 125.07}, "sites": [["Ba", "4e", 0.257, 0.0169, 0.7512], ["Sr", "2a", 0, 0, 0], ["W", "2d", 0.5, 0, 0.5], ["O", "4e", 0.2113, 0.0111, 0.2811], ["O", "4e", 0.2994, 0.7039, 0.0368], ["O", "4e", 0.3415, 0.2433, 0.5393]], "relaxed_in": "r²SCAN", "starting_structure": "a calculated one from the Alexandria database"}, "ground_state": {"method": "r²SCAN", "program": "dft", "energy_above_hull_meV_per_atom": 0, "magnetic_order": "none"}, "run_times": {"this_property": ["r²SCAN single point with band energies, 5 runs (20 atoms, 36 k-points): from 8 s (bands at 63 k-points) to 62 s (bands at 297 k-points) on 16 vCPUs, summing to 2.3 min.", "BoltzTraP2, band interpolation and Boltzmann transport (20 atoms, 14 bands, 582 irreducible k-points): 8 s on 4 vCPUs (Intel Xeon).", "Together these used 37 vCPU-minutes."]}}